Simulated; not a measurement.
{"material": "Ag(001) on MoN(10−11) (δ-MoN structure)", "family": "metal films on conducting carbides and nitrides", "design": {"metal": "Ag(001)", "substrate": "MoN(10-11)"}, "interface": "Ag(001) on MoN(10−11) (δ-MoN structure)", "metal_structure": "fcc", "model": "A clean film on a clean face, at 0 K. It is strained to a common cell with at least six of its atoms to a layer, and never to a smaller one or a multiple of that, even where the two lattices match, so it usually meets the face at many different sites. The work of adhesion is the work to part them, or twice the metal's surface energy if that is less. The contact angle follows from it by the Young–Dupré equation.", "method": "r²SCAN+rVV10 with PAW at 450 eV, in the DFT code. The learned potential PET-MAD searched for the face's reconstruction and the film's placing, and DFT relaxed the lowest that it found, with the ceramic's lower half held and the film's outer layers rigid. There is no dipole correction. Each material's crystal and surface energy, and an insulator's band edges, were calculated once beforehand, and aren't among this design's timed runs.", "check_against_measurements": {"summary": "The work of adhesion was compared with published wetting, mostly read at second hand (Samsonov 1980, Xiao 1996, Nicholas 1998, Frage 2002, and others). Nearly all is of liquid drops, whose works were divided by 0.78, the median ratio of the liquids' measured tensions to the calculated surface energies. Only six pairs on these crystals were scored, too few for a verdict. Changes between Ag, Cu, Co and Ni on TiN were 0.89 J/m² off, against 1.68 for predicting none. The one change of substrate was 2.7 J/m² off, against a single doubtful angle for Co on ZrN, so the least change is supported only for a change of metal. On TiN and TiC, Ag, Cu, Co and Sn came out 0.5 to 1.2 J/m² too high. Pairs that reacted in the laboratory or were disputed were left out, though some are allowed here, such as Co on TiC. The angle was not scored, and the height is unchecked. Those six are all on the rock salt structure. Two that were found later, Cu on Mo₂C and Ag on Ti₂SnC, were missed by 0.1 and 0.2 J/m². The second was calculated to wet fully, so its value is just twice silver's surface energy. The other structures are unchecked, as are films of Sb, Bi and compounds.", "properties": {"work of adhesion": {"bar": "missed, with an error in a change of 1.30 J/m² where at most 0.45 was allowed, on 4 independent changes where 8 were needed", "least_change_taken_as_resolved": "1.5 J/m²"}}}, "work_of_adhesion_J_per_m2": 2.03, "work_to_part_J_per_m2": 2.03, "work_to_part_before_sides_relax_J_per_m2": 2.14, "work_to_part_by_PET_MAD_J_per_m2": 1.49, "given_back_as_sides_relax_J_per_m2": {"film": 0.07, "ceramic": 0.05}, "contact_angle_degrees": 56, "metal_surface_energy_J_per_m2": 1.29, "ceramic_surface_energy_mean_of_both_faces_J_per_m2": 2.66, "first_layer_above_highest_ceramic_atom_angstrom": 2.09, "first_layer_to_nearest_ceramic_atom": {"Ag–N": {"least_angstrom": 2.34, "mean_angstrom": 2.74, "film_atoms": 10, "film_atoms_near_the_least": 6, "near_means_within_angstrom": 0.35}, "Ag–Mo": {"least_angstrom": 2.73, "mean_angstrom": 2.87, "film_atoms": 10, "film_atoms_near_the_least": 10, "near_means_within_angstrom": 0.35}}, "in_the_top_angstrom_of_a_cell_of_the_bare_face": "4 N and 4 Mo", "area_angstrom2": 85.9, "film_principal_strains": [0.0412, -0.007], "angle_as_laid_between_film_shortest_in_plane_bond_and_face_shortest_repeat_degrees": 0.0, "k_mesh": [5, 2, 1], "crystals": ["MoN is indexed in P63mc, with a = 5.723 Å, c = 5.630 Å, as DFT relaxed it. It started from the Crystallography Open Database's entry 1532798, which PET-MAD relaxed first."], "structure_relaxed_by_PET_MAD": {"cell_angstrom": [[-2.04, 5.347, 0.0], [-14.016, -5.347, 0.0], [0.0, 0.0, 29.199]], "elements": ["N", "N", "N", "N", "Mo", "Mo", "Mo", "Mo", "Mo", "Mo", "Mo", "Mo", "N", "N", "N", "N", "N", "N", "N", "N", "Mo", "Mo", "Mo", "Mo", "Mo", "Mo", "Mo", "Mo", "N", "N", "N", "N", "N", "N", "N", "N", "Mo", "Mo", "Mo", "Mo", "Mo", "Mo", "Mo", "Mo", "N", "N", "N", "N", "N", "N", "N", "N", "Mo", "Mo", "Mo", "Mo", "Mo", "Mo", "Mo", "Mo", "N", "N", "N", "N", "N", "N", "N", "N", "Mo", "Mo", "Mo", "Mo", "Mo", "Mo", "Mo", "Mo", "N", "N", "N", "N", "N", "N", "N", "N", "Mo", "Mo", "Mo", "Mo", "Mo", "Mo", "Mo", "Mo", "N", "N", "N", "N", "Ag", "Ag", "Ag", "Ag", "Ag", "Ag", "Ag", "Ag", "Ag", "Ag", "Ag", "Ag", "Ag", "Ag", "Ag", "Ag", "Ag", "Ag", "Ag", "Ag", "Ag", "Ag", "Ag", "Ag", "Ag", "Ag", "Ag", "Ag", "Ag", "Ag", "Ag", "Ag", "Ag", "Ag", "Ag", "Ag", "Ag", "Ag", "Ag", "Ag"], "positions_angstrom": [[-5.031, 4.206, 5.5], [-11.019, -1.142, 5.5], [-4.025, 1.526, 5.52], [-12.053, 1.526, 5.52], [-1.941, 2.321, 5.948], [-9.969, 2.321, 5.948], [-4.831, -0.323, 5.96], [-12.859, -0.323, 5.96], [-5.856, 2.369, 5.959], [-11.844, -2.978, 5.959], [-2.977, 4.99, 5.964], [-8.965, -0.358, 5.964], [-6.966, 0.403, 6.04], [-14.994, 0.403, 6.04], [-5.957, -2.271, 6.036], [-13.986, -2.271, 6.036], [-1.997, 0.79, 7.403], [-10.025, 0.79, 7.403], [-3.0, 3.429, 7.4], [-8.989, -1.918, 7.4], [-5.073, 4.184, 7.582], [-11.061, -1.164, 7.582], [-7.022, -1.127, 7.509], [-15.05, -1.127, 7.509], [-8.029, 1.51, 7.502], [-14.017, -3.837, 7.502], [-4.049, 1.525, 7.6], [-10.037, -3.823, 7.6], [-6.006, 2.297, 8.037], [-11.995, -3.05, 8.037], [-4.983, -0.368, 8.037], [-13.012, -0.368, 8.037], [-8.805, 2.761, 9.15], [-14.794, -2.587, 9.15], [-7.881, 0.061, 9.165], [-13.87, -5.287, 9.165], [-5.819, 0.828, 9.644], [-13.848, 0.828, 9.644], [-2.784, 3.406, 9.602], [-8.772, -1.941, 9.602], [-1.848, 0.952, 9.602], [-9.876, 0.952, 9.602], [-4.758, -1.815, 9.653], [-12.786, -1.815, 9.653], [-2.736, -1.044, 9.768], [-10.764, -1.044, 9.768], [-3.882, 1.582, 9.885], [-9.87, -3.766, 9.885], [-5.91, -0.732, 11.14], [-13.938, -0.731, 11.138], [-6.906, 1.963, 11.132], [-12.894, -3.384, 11.129], [-8.958, 2.669, 11.31], [-14.95, -2.679, 11.314], [-4.928, 2.78, 11.306], [-10.916, -2.568, 11.301], [-3.873, -0.014, 11.303], [-11.901, -0.014, 11.297], [-7.981, 0.061, 11.288], [-13.972, -5.287, 11.292], [-1.917, 0.8, 11.79], [-9.944, 0.801, 11.786], [-2.902, 3.486, 11.78], [-8.888, -1.86, 11.776], [-4.697, 1.268, 12.906], [-10.677, -4.075, 12.894], [-5.748, 3.934, 12.956], [-11.731, -1.409, 12.948], [-3.72, 4.687, 13.481], [-9.711, -0.664, 13.466], [-6.686, 2.017, 13.346], [-12.663, -3.329, 13.339], [-5.699, -0.601, 13.34], [-13.722, -0.592, 13.334], [-2.702, 2.036, 13.478], [-8.694, -3.31, 13.465], [-8.738, 2.777, 13.527], [-14.718, -2.562, 13.525], [-7.741, 0.102, 13.531], [-13.723, -5.238, 13.531], [-3.8, 3.149, 14.891], [-9.789, -2.194, 14.895], [-2.753, 0.482, 14.894], [-10.773, 0.488, 14.906], [-4.875, 1.18, 15.043], [-12.88, 1.184, 15.037], [-0.752, 1.248, 15.032], [-8.782, 1.228, 15.025], [-1.779, 3.905, 15.034], [-7.768, -1.456, 15.026], [-5.938, 3.929, 15.051], [-11.91, -1.391, 15.046], [-5.771, -0.654, 15.435], [-13.793, -0.653, 15.423], [-6.733, 2.042, 15.438], [-12.704, -3.3, 15.423], [-12.306, -2.75, 17.646], [-9.58, -1.416, 17.43], [-6.83, -0.304, 17.558], [-3.644, 0.534, 17.571], [-15.338, -3.083, 17.547], [-13.323, -0.074, 17.654], [-10.606, 1.256, 17.44], [-7.856, 2.363, 17.55], [-4.644, 3.214, 17.548], [-16.352, -0.402, 17.545], [-14.241, -1.717, 19.69], [-11.385, -0.709, 19.566], [-8.677, 0.453, 19.559], [-5.812, 1.477, 19.527], [-3.029, 2.555, 19.706], [-13.218, -4.388, 19.69], [-10.368, -3.38, 19.57], [-7.657, -2.221, 19.558], [-4.796, -1.203, 19.528], [-2.004, -0.12, 19.707], [-12.326, -2.528, 21.661], [-9.522, -1.459, 21.661], [-6.719, -0.39, 21.661], [-3.916, 0.68, 21.661], [-15.129, -3.598, 21.661], [-13.346, 0.145, 21.661], [-10.542, 1.215, 21.661], [-7.739, 2.284, 21.661], [-4.936, 3.354, 21.661], [-16.149, -0.924, 21.661], [-14.237, -1.726, 23.699], [-11.434, -0.657, 23.699], [-8.631, 0.413, 23.699], [-5.828, 1.482, 23.699], [-3.024, 2.552, 23.699], [-13.217, -4.4, 23.699], [-10.414, -3.331, 23.699], [-7.611, -2.261, 23.699], [-4.808, -1.192, 23.699], [-2.004, -0.122, 23.699]]}, "structure_relaxed_by_DFT": {"cell_angstrom": [[-2.04, 5.347, 0.0], [-14.016, -5.347, 0.0], [0.0, 0.0, 29.199]], "elements": ["N", "N", "N", "N", "Mo", "Mo", "Mo", "Mo", "Mo", "Mo", "Mo", "Mo", "N", "N", "N", "N", "N", "N", "N", "N", "Mo", "Mo", "Mo", "Mo", "Mo", "Mo", "Mo", "Mo", "N", "N", "N", "N", "N", "N", "N", "N", "Mo", "Mo", "Mo", "Mo", "Mo", "Mo", "Mo", "Mo", "N", "N", "N", "N", "N", "N", "N", "N", "Mo", "Mo", "Mo", "Mo", "Mo", "Mo", "Mo", "Mo", "N", "N", "N", "N", "N", "N", "N", "N", "Mo", "Mo", "Mo", "Mo", "Mo", "Mo", "Mo", "Mo", "N", "N", "N", "N", "N", "N", "N", "N", "Mo", "Mo", "Mo", "Mo", "Mo", "Mo", "Mo", "Mo", "N", "N", "N", "N", "Ag", "Ag", "Ag", "Ag", "Ag", "Ag", "Ag", "Ag", "Ag", "Ag", "Ag", "Ag", "Ag", "Ag", "Ag", "Ag", "Ag", "Ag", "Ag", "Ag", "Ag", "Ag", "Ag", "Ag", "Ag", "Ag", "Ag", "Ag", "Ag", "Ag", "Ag", "Ag", "Ag", "Ag", "Ag", "Ag", "Ag", "Ag", "Ag", "Ag"], "positions_angstrom": [[-5.031, 4.206, 5.5], [-11.019, -1.142, 5.5], [-4.025, 1.526, 5.52], [-12.053, 1.526, 5.52], [-1.941, 2.321, 5.948], [-9.969, 2.321, 5.948], [-4.831, -0.323, 5.96], [-12.859, -0.323, 5.96], [-5.856, 2.369, 5.959], [-11.844, -2.978, 5.959], [-2.977, 4.99, 5.964], [-8.965, -0.358, 5.964], [-6.966, 0.403, 6.04], [-14.994, 0.403, 6.04], [-5.957, -2.271, 6.036], [-13.986, -2.271, 6.036], [-1.997, 0.79, 7.403], [-10.025, 0.79, 7.403], [-3.0, 3.429, 7.4], [-8.989, -1.918, 7.4], [-5.073, 4.184, 7.582], [-11.061, -1.164, 7.582], [-7.022, -1.127, 7.509], [-15.05, -1.127, 7.509], [-8.029, 1.51, 7.502], [-14.017, -3.837, 7.502], [-4.049, 1.525, 7.6], [-10.037, -3.823, 7.6], [-6.006, 2.297, 8.037], [-11.995, -3.05, 8.037], [-4.983, -0.368, 8.037], [-13.012, -0.368, 8.037], [-8.805, 2.761, 9.15], [-14.794, -2.587, 9.15], [-7.881, 0.061, 9.165], [-13.87, -5.287, 9.165], [-5.819, 0.828, 9.644], [-13.848, 0.828, 9.644], [-2.784, 3.406, 9.602], [-8.772, -1.941, 9.602], [-1.848, 0.952, 9.602], [-9.876, 0.952, 9.602], [-4.758, -1.815, 9.653], [-12.786, -1.815, 9.653], [-2.736, -1.044, 9.768], [-10.764, -1.044, 9.768], [-3.882, 1.582, 9.885], [-9.87, -3.766, 9.885], [-5.906, -0.74, 11.125], [-13.933, -0.738, 11.123], [-6.888, 1.972, 11.132], [-12.875, -3.378, 11.13], [-8.919, 2.645, 11.319], [-14.91, -2.702, 11.319], [-4.934, 2.787, 11.317], [-10.92, -2.559, 11.309], [-3.876, -0.023, 11.308], [-11.903, -0.022, 11.302], [-7.955, 0.084, 11.302], [-13.946, -5.27, 11.301], [-1.903, 0.798, 11.782], [-9.931, 0.8, 11.772], [-2.864, 3.483, 11.774], [-8.848, -1.862, 11.762], [-4.708, 1.261, 12.881], [-10.686, -4.082, 12.861], [-5.757, 3.924, 12.942], [-11.746, -1.428, 12.923], [-3.684, 4.698, 13.456], [-9.684, -0.661, 13.414], [-6.682, 1.991, 13.346], [-12.656, -3.363, 13.335], [-5.695, -0.591, 13.342], [-13.712, -0.582, 13.334], [-2.656, 2.025, 13.473], [-8.659, -3.32, 13.44], [-8.72, 2.763, 13.539], [-14.686, -2.577, 13.526], [-7.732, 0.1, 13.525], [-13.701, -5.246, 13.512], [-3.77, 3.144, 14.829], [-9.758, -2.193, 14.844], [-2.743, 0.462, 14.838], [-10.772, 0.468, 14.839], [-4.876, 1.199, 15.008], [-12.892, 1.21, 14.989], [-0.733, 1.229, 15.029], [-8.785, 1.222, 15.034], [-1.744, 3.884, 15.018], [-7.755, -1.463, 15.023], [-5.901, 3.891, 15.003], [-11.868, -1.458, 14.98], [-5.718, -0.648, 15.42], [-13.723, -0.645, 15.409], [-6.721, 2.025, 15.427], [-12.697, -3.325, 15.412], [-12.276, -2.653, 17.616], [-9.55, -1.36, 17.359], [-6.832, -0.264, 17.489], [-3.794, 0.601, 17.58], [-15.337, -3.185, 17.523], [-13.293, 0.025, 17.615], [-10.577, 1.312, 17.369], [-7.855, 2.406, 17.494], [-4.807, 3.276, 17.578], [-16.35, -0.511, 17.515], [-14.264, -1.676, 19.575], [-11.384, -0.654, 19.492], [-8.672, 0.468, 19.481], [-5.846, 1.498, 19.493], [-3.045, 2.617, 19.601], [-13.248, -4.352, 19.576], [-10.365, -3.326, 19.496], [-7.65, -2.202, 19.482], [-4.824, -1.177, 19.49], [-2.022, -0.056, 19.596], [-12.336, -2.495, 21.524], [-9.533, -1.426, 21.524], [-6.729, -0.356, 21.524], [-3.926, 0.713, 21.524], [-15.139, -3.565, 21.524], [-13.356, 0.179, 21.524], [-10.553, 1.248, 21.524], [-7.749, 2.318, 21.524], [-4.946, 3.387, 21.524], [-16.159, -0.891, 21.524], [-14.248, -1.693, 23.562], [-11.444, -0.624, 23.562], [-8.641, 0.446, 23.562], [-5.838, 1.516, 23.562], [-3.034, 2.585, 23.562], [-13.228, -4.367, 23.562], [-10.424, -3.297, 23.562], [-7.621, -2.228, 23.562], [-4.818, -1.158, 23.562], [-2.014, -0.089, 23.562]]}, "run_times": ["search of a film's placings with PET-MAD (136 atoms): 84 s on 16 vCPUs (AMD EPYC).", "r²SCAN+rVV10 relaxation of a slab, 5 runs (40 to 136 atoms): 97 to 547 s each on 16 vCPUs (AMD EPYC)."]}